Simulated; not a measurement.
{"formula": "MoS2", "space_group": "P6_3/mmc", "property": "a dopant's or impurity's charge states, levels and formation energy", "of": {"defect": "Mg on Mo's site"}, "series": ["Guests on Mo's site in MoS2 (P6_3/mmc)", "Mg on Mo's site in different crystals"], "results": {"r²SCAN+rVV10": {"method": {"name": "r²SCAN+rVV10 supercell at one k-point, searched from several starting structures in PBEsol, corrected for its size, and set against HSE06's band edges, with the energies of the states that are stable or nearly so from a larger supercell of 114 atoms at four k-points", "program": "VASP 6.6.1 for the supercells and the alignment of the band edges, and our DFT code for the host's permittivities, gap in HSE06 and competing phases, with our own scripts for the search, the relaxations and the size correction", "known_error": "As it's run here, against 16 measured levels of s and p elements on a site (12 in Si or Ge), this method was 0.09 eV off on average, or 7% of the gap (34% at worst), where guessing mid-gap is 31% off. That passed our mark. It gave no value for 2 more. The tests of the method as it's run here weren't blind: the calculation, and our rules for which values count, were refined after results on those cases had been seen, though nothing was fitted to them. Formation energies were checked only for 8 interstitial 3d metals in Si, and were 0.43 eV (16%) from measured ones on average, and mostly too low.", "formation_energies": "They are VASP's, all raised by 0.01 eV, which is our DFT code's difference from it on single points at a charge of −1, each with its own elements. That is because VASP's PAW files here are lighter."}, "values": {"host_band_gap_in_HSE06_eV": 1.48, "stable_charges": [0, -1, -2], "further_charges_may_be_stable": true, "transition_levels": [{"charges": "0/-1", "above_valence_band_eV": 0.31, "below_conduction_band_eV": 1.17}, {"charges": "-1/-2", "above_valence_band_eV": 0.78, "below_conduction_band_eV": 0.7}], "formation_energy_with_fermi_level_at_valence_band_top_eV": {"+1": 4.34, "0": 3.93, "-1": 4.24, "-2": 5.02}, "formation_energy_with_fermi_level_in_mid_gap_eV": 3.5, "growth_for_these_energies": {"favours_the_defect": "most", "chemical_potentials_from_elements_at_0_K_eV": {"Mg": -3.38, "Mo": -2.94}, "in_equilibrium_with": ["solid MgS₂ (structure by analogy)"]}, "capture_of_a_carrier": {"check_of_the_relaxation_energy": {"method": "r²SCAN+rVV10 in VASP, on its own structures, corrected for each cell's size", "in_the_first_supercell_at_one_k_point_eV": 0.03, "in_114_atoms_with_four_k_points_eV": 0.03}, "charge_before": -2, "captures": "hole", "zero_phonon_line_eV": 0.78, "relaxation_energy_eV": 0.03, "mean_phonon_energy_meV": null, "huang_rhys_factor": null, "classical_barrier_to_nonradiative_capture_eV": null, "emission_peak_if_radiative_eV": 0.75, "emission_width_at_300_K_eV": 0.1}}, "bader_charges": {"method": "Bader's partition of r²SCAN+rVV10's density in our DFT code, on VASP's structures and spins, in units of e. They are usually much smaller than formal charges.", "by_the_cell's_charge": {"0": {"guest": 1.69, "atom_that_it_replaces": 1.32, "nearest_neighbours": [{"element": "S", "count": 6, "mean_charge": -0.79, "in_the_perfect_crystal": -0.66}]}, "−1": {"guest": 1.69, "atom_that_it_replaces": 1.32, "nearest_neighbours": [{"element": "S", "count": 6, "mean_charge": -0.83, "in_the_perfect_crystal": -0.66}]}, "−2": {"guest": 1.69, "atom_that_it_replaces": 1.32, "nearest_neighbours": [{"element": "S", "count": 6, "mean_charge": -0.86, "in_the_perfect_crystal": -0.66}]}, "−3": {"guest": 1.69, "atom_that_it_replaces": 1.32, "nearest_neighbours": [{"element": "S", "count": 6, "mean_charge": -0.89, "in_the_perfect_crystal": -0.66}]}}}, "second_code": {"method": "Our DFT code repeated the stable states in r²SCAN+rVV10 as single points on VASP's structures and spins, with its own PAW files and its own energies of the elements. It then searched each for a lower electronic state, with the spin free and the atoms held. The structures, the band edges, any change in a larger supercell and any hydrogen-like estimate are taken from the first calculation, so those aren't checked.", "levels_above_valence_band": {"(0/−1)": {"VASP_eV": 0.31, "dft_eV": 0.3, "difference_as_percent_of_the_gap": -0.7}, "(−1/−2)": {"VASP_eV": 0.78, "dft_eV": 0.77, "difference_as_percent_of_the_gap": -1.1}}, "formation_energy_from_the_elements_in_mid_gap": {"VASP_eV": 3.05, "dft_eV": 3.06, "difference_as_percent": 0.4}, "search_by_charge": {"0": "It found no state more than 0.05 eV lower.", "−1": "It found no state more than 0.05 eV lower.", "−2": "It found no state more than 0.05 eV lower.", "−3": "It found no state more than 0.05 eV lower."}}, "g0w0": {"method": "Our DFT code ran G₀W₀ from r²SCAN, without spin–orbit coupling, on the host's own cell, with a k-mesh of 5×5×2, and on the defect's closed shells, with the supercell's 54 sites and one k-point. A closed shell's quasiparticle gives the level with the atoms held, and our own code corrects that for the cell's size, taking its charge as a point. It also adds the change that treating the layers as dielectric slabs makes to r²SCAN+rVV10's level in that cell. VASP's energy of the relaxation that follows is added where an electron leaves, and subtracted where one arrives. A level that takes several electrons at once is the mean of its steps. These levels weren't converged in the cell's size or checked against measurements, and a d or f level can depend strongly on the functional from which G₀W₀ starts.", "host's_gap_eV": 1.41, "levels": {"(−1/−2)": {"r²SCAN+rVV10's_level_as_percent_of_HSE06's_gap": 53, "doubt": "Our DFT code warned of this quasiparticle, or it mixes several of r²SCAN's orbitals.", "G₀W₀'s_level_above_its_valence_band_eV": 0.74, "as_percent_of_its_gap": 52, "steps": [{"from_charge": -2, "to_charge": -1, "G₀W₀'s_level_with_the_atoms_held_eV": 0.74, "r²SCAN+rVV10's_relaxation_energy_eV": 0.03, "change_in_a_larger_supercell_eV": -0.03}]}}}}, "HSE06": {"method": {"name": "HSE06 supercell at one k-point, with the atoms relaxed from where r²SCAN+rVV10 left them after a search in PBEsol, and corrected for its size, with r²SCAN+rVV10's changes of energy in a larger supercell of 114 atoms at four k-points", "program": "Our DFT code, after the semilocal runs in VASP 6.6.1, with our own scripts for the search, the relaxations and the size correction", "known_error": "As it's run here, against 18 measured levels of s and p elements on a site (13 in Si or Ge), this method was 0.08 eV off on average, or 9% of the gap (36% at worst), and mostly too high, where guessing mid-gap is 32% off. That passed our mark. The tests of the method as it's run here weren't blind: the calculation, and our rules for which values count, were refined after results on those cases had been seen, though nothing was fitted to them."}, "values": {"host_band_gap_eV": 1.35, "stable_charges": [0, -1, -2], "further_charges_may_be_stable": true, "transition_levels": [{"charges": "0/-1", "above_valence_band_eV": 0.13, "below_conduction_band_eV": 1.22}, {"charges": "-1/-2", "above_valence_band_eV": 0.62, "below_conduction_band_eV": 0.72}], "capture_of_a_carrier": {"check_of_the_relaxation_energy": {"method": "r²SCAN+rVV10 in VASP, on its own structures, corrected for each cell's size", "in_the_first_supercell_at_one_k_point_eV": 0.03, "in_114_atoms_with_four_k_points_eV": 0.02}, "charge_before": -1, "captures": "electron", "zero_phonon_line_eV": 0.72, "relaxation_energy_eV": 0.01, "mean_phonon_energy_meV": null, "huang_rhys_factor": null, "classical_barrier_to_nonradiative_capture_eV": null, "emission_peak_if_radiative_eV": 0.71, "emission_width_at_300_K_eV": 0.05}}}, "DD-RSH-CAM": {"method": {"name": "DD-RSH-CAM supercell at one k-point, with the atoms relaxed from where r²SCAN+rVV10 left them after a search in PBEsol, and corrected for its size, with r²SCAN+rVV10's changes of energy in a larger supercell of 114 atoms at four k-points", "program": "Our DFT code, after the semilocal runs in VASP 6.6.1, with our own scripts for the search, the relaxations and the size correction", "known_error": "As it's run here, against 16 measured levels of s and p elements on a site (13 in Si or Ge), this method was 0.10 eV off on average, or 10% of the gap (42% at worst), and mostly too high, where guessing mid-gap is 31% off. That passed our mark. It gave no value for 2 more. The tests of the method as it's run here weren't blind: the calculation, and our rules for which values count, were refined after results on those cases had been seen, though nothing was fitted to them."}, "values": {"host_band_gap_eV": 1.38, "stable_charges": [0, -1, -2], "further_charges_may_be_stable": true, "transition_levels": [{"charges": "0/-1", "above_valence_band_eV": 0.16, "below_conduction_band_eV": 1.21}, {"charges": "-1/-2", "above_valence_band_eV": 0.65, "below_conduction_band_eV": 0.73}], "capture_of_a_carrier": {"check_of_the_relaxation_energy": {"method": "r²SCAN+rVV10 in VASP, on its own structures, corrected for each cell's size", "in_the_first_supercell_at_one_k_point_eV": 0.03, "in_114_atoms_with_four_k_points_eV": 0.02}, "charge_before": -1, "captures": "electron", "zero_phonon_line_eV": 0.73, "relaxation_energy_eV": 0.01, "mean_phonon_energy_meV": null, "huang_rhys_factor": null, "classical_barrier_to_nonradiative_capture_eV": null, "emission_peak_if_radiative_eV": 0.72, "emission_width_at_300_K_eV": 0.05}}}}, "agreement": "The functionals r²SCAN+rVV10, HSE06 and DD-RSH-CAM agree that this defect can turn negative (an acceptor level), and that it is stable at a charge of 0, −1 and −2. A level counts here however deep it is, and needn't dope the crystal. Further charges may be stable in each. Of the levels that can be compared, (0/−1) differs most: r²SCAN+rVV10, HSE06 and DD-RSH-CAM put it 21%, 10% and 12% of the way up their gaps, and differ by 11% of the gap. These results aren't independent: the hybrids start from r²SCAN+rVV10's structures and spins, or from each other's, and try no other charge, and r²SCAN+rVV10 takes HSE06's band edges.", "formation_energy_from_the_elements_in_mid_gap": {"about": "The guest comes from its element at 0 K, and any atom that it replaces returns to its own, so no compound limits their chemical potentials. The Fermi level is in the middle of HSE06's gap, and each method has its own lowest charge there. The elements have r²SCAN's structures and magnetic orders in each method, but for weak moments and moves worth under 0.05 eV, and any change that r²SCAN found in a larger supercell is added in each. Unless it's noted otherwise, the r²SCAN and rev-vdW-DF2 values are VASP's, shifted by our DFT code's difference from it on single points in r²SCAN. The HSE06 value comes from the same code and supercells as its levels, with no dispersion forces. The rev-vdW-DF2 value comes from single points in VASP on r²SCAN's structures and spins, at each charge within 0.5 eV of the lowest in r²SCAN. HSE06's and rev-vdW-DF2's formation energies haven't been checked against measurements. The charge in mid-gap is −1 in r²SCAN+rVV10, −2 in HSE06, −2 in rev-vdW-DF2. HSE06's value rests on elemental Mo, and a hybrid is poorly suited to a metal with partly filled d bands.", "r²SCAN+rVV10": {"program": "VASP, shifted towards our DFT code", "charge": -1, "energy_eV": 3.06}, "HSE06": {"program": "our DFT code", "charge": -2, "energy_eV": 3.31, "by_charge_with_fermi_level_at_valence_band_top_eV": {"0": 3.91, "−1": 4.04, "−2": 4.66}}, "rev-vdW-DF2": {"program": "VASP, shifted towards our DFT code", "charge": -2, "energy_eV": 2.98}, "agreement": {"on_the_sign": "they agree", "spread_eV": 0.33, "spread_as_percent_of_the_mean_size": 11}}, "explaining_quantities": {"about": "These are for the first supercell, and the charges that came out stable, except those whose energy is only an estimate. Each functional relaxes from the last one's structure, and stops once it's predicted to gain under 8 meV more (16 in r²SCAN, after its first step), so distances may be a few hundredths of an Å off its own minimum, or still the last one's. One k-point can split bonds that should be equal, by as much as 6% for a soft centre in a narrow gap, and so a splitting of that size doesn't show a real distortion. A guest's move off its site may be false too. Orbitals are Kohn–Sham ones at the supercell's one k-point, which misses the band edges, and count from that functional's own valence-band top with no correction for the cell's charge, so they aren't transition levels. The nearest atoms needn't all be bonded.", "host_band_edges_on_r²SCAN+rVV10's_structure_with_the_mean_potentials_aligned": {"r²SCAN+rVV10": {"valence_band_top_eV": 0.0, "conduction_band_bottom_eV": 1.02}, "HSE06": {"valence_band_top_eV": -0.29, "conduction_band_bottom_eV": 1.19}}, "host_static_permittivity_in_r²SCAN_principal_values": [5.8, 14.8, 14.8], "r²SCAN+rVV10": {"moments_and_shares": "within VASP's atomic spheres", "nearest_atoms_of_the_replaced_atom_Å": {"S": [2.4, 2.4, 2.4, 2.4, 2.4, 2.41]}, "by_charge": {"0": {"nearest_atoms_Å": {"S": [2.48, 2.48, 2.5, 2.5, 2.5, 2.5]}, "guest_off_its_site_Å": 0.01, "largest_move_of_a_host_atom_Å": 0.12, "the_cell's_moment_μB": 2, "moment_on_the_guest_μB": 0.0, "highest_filled_orbital": {"eV": -0.35, "percent_on_the_guest": 0}, "lowest_empty_orbital": {"eV": 0.0, "percent_on_the_guest": 0}}, "-1": {"nearest_atoms_Å": {"S": [2.47, 2.47, 2.5, 2.5, 2.5, 2.5]}, "guest_off_its_site_Å": 0.02, "largest_move_of_a_host_atom_Å": 0.13, "the_cell's_moment_μB": 1, "moment_on_the_guest_μB": 0.0, "highest_filled_orbital": {"eV": 0.02, "percent_on_the_guest": 0}, "lowest_empty_orbital": {"eV": 0.41, "percent_on_the_guest": 0}}, "-2": {"no_atom_moved_in_this_functional": true, "nearest_atoms_Å": {"S": [2.49, 2.49, 2.49, 2.5, 2.5, 2.5]}, "guest_off_its_site_Å": 0.01, "largest_move_of_a_host_atom_Å": 0.12, "the_cell's_moment_μB": 0, "highest_filled_orbital": {"eV": 0.48, "percent_on_the_guest": 0}, "lowest_empty_orbital": {"eV": 0.86, "percent_on_the_guest": 1}}, "-3": {"is_settled": false, "no_atom_moved_in_this_functional": true, "nearest_atoms_Å": {"S": [2.48, 2.49, 2.49, 2.49, 2.49, 2.49]}, "guest_off_its_site_Å": 0.01, "largest_move_of_a_host_atom_Å": 0.1, "the_cell's_moment_μB": 1, "moment_on_the_guest_μB": 0.0, "highest_filled_orbital": {"eV": 0.92, "percent_on_the_guest": 0}, "lowest_empty_orbital": {"eV": 1.11, "percent_on_the_guest": 0}}}}, "HSE06": {"moments_and_shares": "Hirshfeld's and Voronoi's, in our DFT code", "nearest_atoms_of_the_replaced_atom_Å": {"S": [2.39, 2.39, 2.39, 2.39, 2.39, 2.39]}, "by_charge": {"0": {"nearest_atoms_Å": {"S": [2.47, 2.48, 2.49, 2.5, 2.5, 2.5]}, "guest_off_its_site_Å": 0.01, "largest_move_of_a_host_atom_Å": 0.13, "the_cell's_moment_μB": 2, "moment_on_the_guest_μB": 0.04, "highest_filled_orbital": {"eV": -0.43, "percent_on_the_guest": 1}, "lowest_empty_orbital": {"eV": 0.3, "percent_on_the_guest": 3}}, "-1": {"nearest_atoms_Å": {"S": [2.47, 2.47, 2.49, 2.49, 2.49, 2.49]}, "guest_off_its_site_Å": 0.02, "largest_move_of_a_host_atom_Å": 0.13, "the_cell's_moment_μB": 1, "moment_on_the_guest_μB": 0.02, "highest_filled_orbital": {"eV": -0.05, "percent_on_the_guest": 3}, "lowest_empty_orbital": {"eV": 0.86, "percent_on_the_guest": 3}}, "-2": {"nearest_atoms_Å": {"S": [2.47, 2.48, 2.48, 2.48, 2.48, 2.49]}, "guest_off_its_site_Å": 0.02, "largest_move_of_a_host_atom_Å": 0.12, "the_cell's_moment_μB": 0, "highest_filled_orbital": {"eV": 0.5, "percent_on_the_guest": 2}, "lowest_empty_orbital": {"eV": 1.4, "percent_on_the_guest": 3}}, "-3": {"is_settled": false, "no_atom_moved_in_this_functional": true, "nearest_atoms_Å": {"S": [2.47, 2.47, 2.48, 2.47, 2.48, 2.48]}, "guest_off_its_site_Å": 0.01, "largest_move_of_a_host_atom_Å": 0.1, "the_cell's_moment_μB": 1, "moment_on_the_guest_μB": 0.02, "highest_filled_orbital": {"eV": 1.04, "percent_on_the_guest": 3}, "lowest_empty_orbital": {"eV": 1.43, "percent_on_the_guest": 0}}}}, "DD-RSH-CAM": {"moments_and_shares": "Hirshfeld's and Voronoi's, in our DFT code", "nearest_atoms_of_the_replaced_atom_Å": {"S": [2.39, 2.39, 2.39, 2.39, 2.39, 2.39]}, "by_charge": {"0": {"nearest_atoms_Å": {"S": [2.47, 2.48, 2.49, 2.5, 2.5, 2.5]}, "guest_off_its_site_Å": 0.01, "largest_move_of_a_host_atom_Å": 0.13, "the_cell's_moment_μB": 2, "moment_on_the_guest_μB": 0.04, "highest_filled_orbital": {"eV": -0.41, "percent_on_the_guest": 1}, "lowest_empty_orbital": {"eV": 0.34, "percent_on_the_guest": 3}}, "-1": {"nearest_atoms_Å": {"S": [2.47, 2.47, 2.49, 2.49, 2.49, 2.49]}, "guest_off_its_site_Å": 0.02, "largest_move_of_a_host_atom_Å": 0.13, "the_cell's_moment_μB": 1, "moment_on_the_guest_μB": 0.02, "highest_filled_orbital": {"eV": -0.04, "percent_on_the_guest": 3}, "lowest_empty_orbital": {"eV": 0.87, "percent_on_the_guest": 3}}, "-2": {"nearest_atoms_Å": {"S": [2.47, 2.47, 2.48, 2.48, 2.48, 2.48]}, "guest_off_its_site_Å": 0.02, "largest_move_of_a_host_atom_Å": 0.11, "the_cell's_moment_μB": 0, "highest_filled_orbital": {"eV": 0.49, "percent_on_the_guest": 2}, "lowest_empty_orbital": {"eV": 1.41, "percent_on_the_guest": 3}}, "-3": {"is_settled": false, "no_atom_moved_in_this_functional": true, "nearest_atoms_Å": {"S": [2.47, 2.47, 2.47, 2.48, 2.48, 2.48]}, "guest_off_its_site_Å": 0.01, "largest_move_of_a_host_atom_Å": 0.1, "the_cell's_moment_μB": 1, "moment_on_the_guest_μB": 0.02, "highest_filled_orbital": {"eV": 0.99, "percent_on_the_guest": 3}, "lowest_empty_orbital": {"eV": 1.46, "percent_on_the_guest": 0}}}}}, "structure": {"host": {"relaxed_in": "r²SCAN+rVV10", "relaxed_by": "our DFT code", "cell": {"a": 3.173, "c": 12.436}, "sites": [["Mo", "2c", "1/3", "2/3", 0.25], ["S", "4f", "1/3", "2/3", 0.6249]], "starting_structure": "a measured one from the Crystallography Open Database"}, "defect_in_r²SCAN+rVV10": {"supercell_vectors_Å": [[9.52, 0.0, 0.0], [4.76, 8.244, 0.0], [0.0, 0.0, 12.436]], "the_16_nearest_atoms_from_the_guest_by_charge_Å": {"0": [["S", -1.66, -0.96, 1.58], ["S", -1.65, -0.96, -1.58], ["S", 1.67, -0.98, 1.57], ["S", 1.67, -0.98, -1.58], ["S", -0.01, 1.95, 1.57], ["S", -0.01, 1.94, -1.58], ["Mo", 3.2, -0.04, 0.0], ["Mo", 1.56, 2.79, 0.0], ["Mo", -3.21, -0.03, 0.0], ["Mo", -1.63, -2.77, -0.01], ["Mo", -1.59, 2.81, 0.0], ["Mo", 1.64, -2.78, -0.01], ["S", 3.15, 1.82, 1.54], ["S", 3.15, 1.82, -1.54], ["S", -3.17, 1.82, 1.54], ["S", -3.16, 1.82, -1.55]], "-1": [["S", -1.66, -0.95, 1.57], ["S", -1.66, -0.95, -1.57], ["S", -0.03, 1.94, 1.57], ["S", -0.03, 1.94, -1.57], ["S", 1.67, -0.99, 1.58], ["S", 1.67, -0.99, -1.58], ["Mo", 3.19, -0.03, 0.0], ["Mo", 1.54, 2.8, 0.0], ["Mo", -1.66, -2.76, 0.0], ["Mo", -3.22, 0.0, 0.0], ["Mo", -1.62, 2.8, 0.0], ["Mo", 1.64, -2.79, 0.0], ["S", 3.13, 1.82, 1.54], ["S", 3.13, 1.83, -1.54], ["S", -0.02, -3.64, 1.53], ["S", -0.02, -3.64, -1.54]], "-2": [["S", -1.67, -0.98, 1.57], ["S", -0.01, 1.94, 1.56], ["S", -1.67, -0.97, -1.58], ["S", 1.67, -0.99, 1.56], ["S", -0.01, 1.94, -1.57], ["S", 1.67, -0.99, -1.58], ["Mo", 3.2, -0.02, -0.01], ["Mo", 1.58, 2.78, -0.01], ["Mo", -3.22, -0.02, -0.01], ["Mo", -1.58, 2.81, -0.01], ["Mo", -1.64, -2.79, -0.01], ["Mo", 1.65, -2.79, -0.01], ["S", 0.0, -3.64, 1.53], ["S", -3.16, 1.82, 1.53], ["S", 0.0, -3.64, -1.54], ["S", -3.16, 1.82, -1.55]], "-3, not settled": [["S", -1.66, -0.97, 1.57], ["S", -1.66, -0.96, -1.58], ["S", -0.01, 1.93, 1.57], ["S", 1.66, -0.98, 1.57], ["S", 1.66, -0.98, -1.58], ["S", -0.01, 1.93, -1.58], ["Mo", 1.58, 2.79, 0.0], ["Mo", 3.21, -0.03, 0.0], ["Mo", -1.59, 2.81, 0.0], ["Mo", 1.64, -2.79, 0.0], ["Mo", -3.24, -0.02, 0.0], ["Mo", -1.64, -2.8, 0.0], ["S", -3.16, 1.83, 1.53], ["S", 3.16, 1.83, 1.53], ["S", 0.0, -3.65, 1.54], ["S", 0.0, -3.65, -1.54]]}}}, "notes": {"on all the methods": ["Charges from +2 to −4 were calculated, in a supercell of 54 atoms whose images lie 9.5 Å apart. There, at one mean-value k-point, away from Γ, VASP relaxed 54 defect structures with PBEsol, and then, with r²SCAN+rVV10, the best at each charge that the defect held. A relaxation stops, often at its first step in the second functional, once it is predicted to gain under 4 meV more in the first or 8 meV in the second (16 after its first step), and that gain is counted. One that runs out of steps may have up to 50 meV left. The size correction (after Kumagai and Oba) uses a static permittivity of 5.8 to 14.8 by axis. That correction takes the crystal as uniform, and served for the search's comparisons of sites, structures and spins in PBEsol and r²SCAN+rVV10, and for relaxation energies. For the formation energies and levels it was then replaced, in each functional and supercell, by a like correction for a Gaussian charge in a stack of dielectric slabs, one for each layer, with 0.7 Å of vacuum between them and the same overall permittivities. That includes a dipole across the nearest gap between layers, whose size was matched to the far atoms' potentials. None of the tests against measurements used the slabs. Of the structures in PBEsol, 24 began from random distortions, at charges of +1, 0, −1, −2, −3 and −4. Where PBEsol left other forms near the best there, the lowest few were relaxed in r²SCAN+rVV10 too. That stage found no clearly lower state that is counted.", "Only the nearest neighbours are listed, so longer bonds may be left out.", "Every value leaves out spin–orbit coupling, which in r²SCAN+rVV10 hardly changes the host's gap.", "The host was relaxed with its symmetry kept. On a coarser k-mesh that both codes took, VASP's gap with the supercell's PAW files differs from our DFT code's in HSE06 by +0.013 eV (+0.9%), and in DD-RSH-CAM by +0.011 eV (+0.7%).", "DD-RSH-CAM's share of exact exchange comes from the electronic permittivity in r²SCAN, and wasn't made self-consistent. Fitted to the screening in the random-phase approximation on r²SCAN's bands, its inverse range is 1.39 Å⁻¹.", "The search can still miss a lower structure. In 91 settled defects of a random sample, twelve further random starting structures at each charge that they held lowered the least energy at some Fermi level by over 0.1 eV in 11, in r²SCAN's first supercell. The median of those falls was 0.4 eV (17% of the gap), and the largest 1.9 eV. Counting unstable charges too, 27 of 424 states fell by over 0.1 eV. This record's values include no such further random structures.", "To scale any error here, 0.1 eV is 6.8% of this crystal's gap in HSE06. The tests and other runs of ours that the methods' notes cite mostly used earlier builds of the programs."], "on r²SCAN+rVV10": ["Aligned by the mean electrostatic potential, HSE06's valence-band top lies 0.29 eV below r²SCAN+rVV10's, and its conduction-band bottom 0.17 eV above r²SCAN+rVV10's, whose gap is 1.02 eV with the supercell's settings. Unless it is said below, a deep level stays put while those edges move, so its depth changes by that edge's shift.", "With r²SCAN+rVV10, VASP also relaxed the states that are stable or nearly so in a larger supercell, of 114 atoms whose images lie 13.8 Å apart, and corrected them likewise. That changed their energies by −0.10 eV at 0, −0.13 eV at −1, −0.17 eV at −2 and −0.20 eV at −3. In that cell they and the perfect crystal were last relaxed with four k-points in place of one, which by itself changed their energies by up to 0.02 eV. The results include those changes, while the structures and the relaxation that follows a capture are the first cell's. Any other charge takes the change of the nearest one that was repeated. Counting from the valence-band top, the first cell alone gave (0/−1) at 0.34 eV; (−1/−2) at 0.81 eV; (−2/−3) at 1.39 eV. Not all of that is settled. A still larger cell might move the formation energy by up to as much again, either way.", "No positive state was found to be stable in the gap (though the crossing (+1/0) lies only 0.41 eV inside the valence band).", "At a charge of −2, it has 6 S at 2.50 Å, where Mo had 6 S at 2.40 Å. At a charge of −1, with one unpaired electron and 90% of the atoms' spin on six Mo, it has 6 S at 2.47 to 2.50 Å, where Mo had 6 S at 2.40 Å. At a charge of −3, with one unpaired electron and 73% of the atoms' spin on five Mo, it has 6 S at 2.49 Å, where Mo had 6 S at 2.40 Å. At a charge of 0, with two unpaired electrons and 86% of the atoms' spin on six Mo, it has 6 S at 2.49 Å, where Mo had 6 S at 2.40 Å.", "At a charge of −2 the defect can capture a hole from the valence-band top, which frees 0.78 eV. The atoms then move, by 0.8 amu^½ Å in mass-weighted distance, and give 0.03 eV to phonons, so the emission peaks at 0.75 eV. They relax too little within the cell for the phonons' energy to be told from noise, but by a classical estimate the band is 0.10 eV wide at half its height at 300 K. As it came, that energy is 34 meV, for a Huang–Rhys factor of 1.0, which is only for information. The two states' parabolas cross 4.1 eV up, which is the classical barrier to capture without light. Any error in HSE06's gap passes into these energies. With so little relaxation the barrier can't be told from noise either. In our tests of an earlier version of this method in GaN, emission peaks were 0.15 to 0.9 eV too low, or 4 to 26% of its gap.", "Each layer's mean position in its plane was held, since in a supercell one defect can make whole layers slide, as it couldn't in a large crystal. The spin isn't settled, since in the first supercell, with no unpaired electrons the charge of 0 lies only about 0.10 eV higher than with two; and with three unpaired electrons the charge of −1 lies only about 0.06 eV higher than with one; and with two unpaired electrons the charge of −2 lies only about 0.04 eV higher than with none.", "At a charge of −3 the last electron lies on the host, is repelled by the defect, and is bound by less than the conduction-band bottom moves from r²SCAN to HSE06, so that charge isn't counted. Whether a charge more negative than −2 is stable isn't known, since that turns on an energy that this method can't give.", "These numbers aren't settled, and are only for information. With the Fermi level at the valence-band top, the formation energy came out at 6.38 eV at a charge of −3 and 8.59 eV at −4. Counted from the valence-band top, the runs put the level (−2/−3) at 1.35 eV.", "At a charge of +1, where it isn't stable, the last carriers may be the band's own, which only so small a cell holds near the defect.", "The chemical potentials rest on energies at 0 K in r²SCAN+rVV10, by our DFT code, of the elements, the host and any competing phases, each relaxed within its symmetry and searched for lower magnetic states in small cells. Those phases were picked from lists of known and predicted crystals by earlier calculations and learned potentials' estimates, so one may have been missed. Unmeasured cells that seem to be only the host with a little of the guest weren't counted.", "The formation energy depends only on the difference between the two chemical potentials, and other pairs may give the same.", "The potentials depend on a compound of which our lists have no measured structure. If it isn't really so stable, the defect would usually cost less."], "on HSE06": ["Our DFT code then relaxed the perfect cell and nine of the defect's structures in HSE06, on the same lattice but without dispersion forces. The perfect cell's atoms moved by up to 0.02 Å, which gained 0.14 eV, and the defect's structures were given the same moves beforehand. The valence-band top and the gap of 1.35 eV are HSE06's by our DFT code for the crystal's own cell, whose atoms were relaxed likewise, but on a k-mesh and with its symmetry kept. That narrowed the gap by 0.13 eV.", "A charge of −3 isn't counted, since in r²SCAN the last carrier at −3 lies on the host, and is repelled by the defect.", "At each structure's end our DFT code searched for a lower electronic state, with the net spin free. The atoms were held in that search, so it can miss a state that is lower only once they have moved. At a charge of −2 the state that counts is that search's, with opposed moments and no net spin, and lies 0.06 eV below the state with no net spin from which the search began, which is part of its gain on relaxing. At a charge of −4 the state that counts is that search's, with opposed moments and no net spin, and lies 0.23 eV below the state with no net spin from which the search began, which is part of its gain on relaxing.", "With r²SCAN+rVV10, VASP also relaxed the states that are stable or nearly so in a larger supercell, of 114 atoms whose images lie 13.8 Å apart, and corrected them likewise. That changed their energies by −0.10 eV at 0, −0.13 eV at −1, −0.17 eV at −2 and −0.20 eV at −3. In that cell they and the perfect crystal were last relaxed with four k-points in place of one, which by itself changed their energies by up to 0.02 eV. HSE06 wasn't run in that cell, and its energies at those charges are given the same changes. Any other charge takes the change of the nearest one that was repeated.", "As the Fermi level rises through the gap, the defect's charge seems to go from 0 to −1, then −2, then −3. (0/−1) lies 0.13 eV above the valence-band top and 1.22 eV below the conduction-band bottom. (−1/−2) lies 0.62 eV above the valence-band top and 0.72 eV below the conduction-band bottom. (−2/−3) isn't settled, and came out 1.24 eV above the valence-band top and 0.11 eV below the conduction-band bottom. No positive state was found to be stable in the gap.", "Counting from the valence-band top, the study from r²SCAN+rVV10's energies, in HSE06's gap of 1.48 eV on r²SCAN's structure, has (0/−1) at 0.31 eV; (−1/−2) at 0.78 eV; (−2/−3) at 1.35 eV. Not all of that study's levels are settled.", "At a charge of −2, it has 6 S at 2.48 Å, where Mo had 6 S at 2.39 Å. At a charge of −1, with one unpaired electron and 88% of the atoms' spin on six Mo, it has 6 S at 2.48 Å, where Mo had 6 S at 2.39 Å. At a charge of −3, with one unpaired electron and 62% of the atoms' spin on four Mo, it has 6 S at 2.47 Å, where Mo had 6 S at 2.39 Å. At a charge of 0, with two unpaired electrons and 64% of the atoms' spin on four Mo, it has 6 S at 2.47 to 2.50 Å, where Mo had 6 S at 2.39 Å.", "In HSE06 some of the charge is in a band at a charge of +1, so that state is left out.", "The defect's own relaxation in HSE06 gained 0.01 eV at 0, 0.01 eV at −1, 0.06 eV at −2, 0.00 eV at −3 and 0.23 eV at −4.", "At a charge of −1 the defect can capture an electron from the conduction-band bottom, which frees 0.72 eV. The atoms then move, by 0.6 amu^½ Å in mass-weighted distance, and give 0.01 eV to phonons, so the emission peaks at 0.71 eV. They relax too little within the cell for the phonons' energy to be told from noise, but by a classical estimate the band is 0.05 eV wide at half its height at 300 K. The two states' parabolas cross 12.7 eV up, which is the classical barrier to capture without light. Any error in HSE06's gap passes into these energies. With so little relaxation the barrier can't be told from noise either. This hybrid's light, as it's calculated here, wasn't checked against measurement.", "Each layer's mean position in its plane was held, since in a supercell one defect can make whole layers slide, as it couldn't in a large crystal. That near the conduction-band bottom, and at so high a charge, (−2/−3) may not lie in the gap at all, given the error of the correction for the cell's size."], "on DD-RSH-CAM": ["Our DFT code then relaxed the perfect cell and nine of the defect's structures in DD-RSH-CAM, on the same lattice but without dispersion forces. The perfect cell's atoms moved by up to 0.02 Å, which gained 0.14 eV, and the defect's structures were given the same moves beforehand. The valence-band top and the gap of 1.38 eV are DD-RSH-CAM's by our DFT code for the crystal's own cell, whose atoms were relaxed likewise, but on a k-mesh and with its symmetry kept. That narrowed the gap by 0.11 eV. DD-RSH-CAM's share of exact exchange falls from 100% at short range to 8% at long range, which is the inverse of the crystal's electronic permittivity, and is half way between at 0.3 Å. Where a band edge is made of d levels whose shell isn't full, DD-RSH-CAM's gap can be far too wide: by 1 to 3 eV in the monoxides from MnO to NiO (Liu et al., 2020, J. Phys.: Condens. Matter 32, 015502). In our tests it is 0.7 eV too wide in TiO₂, whose shell is empty, and in LiCoO₂, whose cobalt has no moment, it is 6.5 eV where HSE06 gives 4.2.", "A charge of −3 isn't counted, since in r²SCAN the last carrier at −3 lies on the host, and is repelled by the defect.", "At each structure's end our DFT code searched for a lower electronic state, with the net spin free. The atoms were held in that search, so it can miss a state that is lower only once they have moved. At a charge of −2 the state that counts is that search's, with opposed moments and no net spin, and lies 0.07 eV below the state with two unpaired electrons from which the search began, which is part of its gain on relaxing. At a charge of −4 the state that counts is that search's, with opposed moments and no net spin, and lies 0.18 eV below the state with no net spin from which the search began, which is part of its gain on relaxing.", "With r²SCAN+rVV10, VASP also relaxed the states that are stable or nearly so in a larger supercell, of 114 atoms whose images lie 13.8 Å apart, and corrected them likewise. That changed their energies by −0.10 eV at 0, −0.13 eV at −1, −0.17 eV at −2 and −0.20 eV at −3. In that cell they and the perfect crystal were last relaxed with four k-points in place of one, which by itself changed their energies by up to 0.02 eV. DD-RSH-CAM wasn't run in that cell, and its energies at those charges are given the same changes. Any other charge takes the change of the nearest one that was repeated.", "As the Fermi level rises through the gap, the defect's charge seems to go from 0 to −1, then −2, then −3. (0/−1) lies 0.16 eV above the valence-band top and 1.21 eV below the conduction-band bottom. (−1/−2) lies 0.65 eV above the valence-band top and 0.73 eV below the conduction-band bottom. (−2/−3) isn't settled, and came out 1.26 eV above the valence-band top and 0.11 eV below the conduction-band bottom. No positive state was found to be stable in the gap.", "Counting from the valence-band top, the study from r²SCAN+rVV10's energies, in HSE06's gap of 1.5 eV, has (0/−1) at 0.31 eV; (−1/−2) at 0.78 eV; (−2/−3) at 1.35 eV. That puts (0/−1) 1.17 eV, (−1/−2) 0.70 eV and (−2/−3) 0.12 eV below HSE06's conduction-band bottom. Not all of that study's levels are settled.", "At a charge of −2, it has 6 S at 2.48 Å, where Mo had 6 S at 2.39 Å. At a charge of −1, with one unpaired electron and 88% of the atoms' spin on six Mo, it has 6 S at 2.48 Å, where Mo had 6 S at 2.39 Å. At a charge of −3, with one unpaired electron and 63% of the atoms' spin on four Mo, it has 6 S at 2.47 Å, where Mo had 6 S at 2.39 Å. At a charge of 0, with two unpaired electrons and 64% of the atoms' spin on four Mo, it has 6 S at 2.47 to 2.50 Å, where Mo had 6 S at 2.39 Å.", "In DD-RSH-CAM some of the charge is in a band at a charge of +1, so that state is left out.", "The defect's own relaxation in DD-RSH-CAM gained 0.01 eV at 0, 0.01 eV at −1, 0.08 eV at −2, 0.00 eV at −3 and 0.19 eV at −4.", "At a charge of −1 the defect can capture an electron from the conduction-band bottom, which frees 0.73 eV. The atoms then move, by 0.4 amu^½ Å in mass-weighted distance, and give 0.01 eV to phonons, so the emission peaks at 0.72 eV. They relax too little within the cell for the phonons' energy to be told from noise, but by a classical estimate the band is 0.05 eV wide at half its height at 300 K. The two states' parabolas cross 12.7 eV up, which is the classical barrier to capture without light. Any error in DD-RSH-CAM's gap passes into these energies. With so little relaxation the barrier can't be told from noise either. This hybrid's light, as it's calculated here, wasn't checked against measurement.", "Each layer's mean position in its plane was held, since in a supercell one defect can make whole layers slide, as it couldn't in a large crystal. That near the conduction-band bottom, and at so high a charge, (−2/−3) may not lie in the gap at all, given the error of the correction for the cell's size."]}, "run_times": ["HSE06 single point, with a search for lower states, in our DFT code (54 atoms): 177 s on 8 vCPUs (AMD EPYC).", "HSE06 relaxation, with a search for lower states, in our DFT code, 10 runs (54 atoms): 97 to 1,813 s each on 8 vCPUs (AMD EPYC, Intel Xeon).", "HSE06 band edges of the host in our DFT code (6 atoms): 6 s on 16 vCPUs (AMD EPYC).", "HSE06 relaxation of the host's own cell in our DFT code (6 atoms): 13 s on 8 vCPUs (AMD EPYC).", "HSE06 band edges of the host in our DFT code (6 atoms): 16 s on 8 vCPUs (Intel Xeon).", "DD-RSH-CAM single point, with a search for lower states, in our DFT code (54 atoms): 197 s on 8 vCPUs (AMD EPYC).", "DD-RSH-CAM relaxation, with a search for lower states, in our DFT code, 10 runs (54 atoms): 165 to 2,571 s each on 8 vCPUs (AMD EPYC, Intel Xeon).", "DD-RSH-CAM band edges of the host in our DFT code (6 atoms): 6 s on 16 vCPUs (AMD EPYC).", "DD-RSH-CAM relaxation of the host's own cell in our DFT code (6 atoms): 11 s on 8 vCPUs (AMD EPYC).", "DD-RSH-CAM band edges of the host in our DFT code (6 atoms): 17 s on 8 vCPUs (Intel Xeon).", "HSE06 single point, with a search for lower states, in our DFT code (54 atoms): 17 s on one H100.", "DD-RSH-CAM single point, with a search for lower states, in our DFT code (54 atoms): 23 s on one H100.", "HSE06 single point of a reference in our DFT code, 2 runs (1 to 2 atoms): 11 to 17 s each on 8 vCPUs (AMD EPYC).", "r²SCAN+rVV10 single point, with a search for lower states, in our DFT code, 5 runs (54 atoms): 105 to 278 s each on 8 vCPUs (AMD EPYC, Intel Xeon).", "r²SCAN+rVV10 single point of a reference in our DFT code, 2 runs (1 to 2 atoms): 4 to 5 s each on 8 vCPUs (AMD EPYC, Intel Xeon).", "G₀W₀ of the host in our DFT code (6 atoms): 5 s on 32 vCPUs (AMD EPYC).", "G₀W₀ of a doped supercell in our DFT code (54 atoms): 61 s on 16 vCPUs (AMD EPYC)."]}